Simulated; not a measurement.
{"formula": "Mg3In2Se6", "space_group": "R3", "property": "surface energy and band edges", "of": {"face": "(1 1 -2 0)", "terminations": ["In2Se3, with Mg2Se2 at 1.13 Å beneath it as cut", "MgSe, with Mg2Se2 at 0.21 Å beneath it as cut"]}, "method": {"name": "r²SCAN+rVV10 on a slab, with HSE06 for the band edges that are marked so", "program": "dft", "known_error": "In our tests on ten faces, ionisation energies were on average 0.4 eV off in HSE06 and 0.8 in r²SCAN, and up to 1.1 and 1.7 too low (MgO), and seven faces' affinities 0.3 and 0.4 eV off on average, and up to 0.9 and 1.2; the surface energy is untested."}, "notes": ["The band edges are the crystal's own, and leave out the face's states in the gap, which either side may hold.", "The cut breaks 3.6 Mg–Se (2.48 to 2.60 Å) and 2.4 In–Se (2.60 Å) bonds per nm², for the two new faces together.", "The slab's two sides differ, so its energy and stress are their means, and any pair of numbers is in the order of the terminations.", "The slab is bare and stoichiometric. A learned potential (PET-OMat) chose its cut and starting positions, from which r²SCAN+rVV10 relaxed it, with its middle held. A reconstruction may have been missed.", "The remaining notes are on the crystal's structure and ground state.", "The gap in r²SCAN+rVV10 is typically 20 to 30% too narrow, by our tests."], "caution": "Some of these results are doubtful; see the notes after them.", "structure": {"cell": {"a": 7.226, "c": 20.198}, "sites": [["Mg", "9b", 0.0021, 0.3171, 0], ["In", "3a", 0, 0, 0.1636], ["In", "3a", 0, 0, 0.4993], ["Se", "3a", 0, 0, 0.2941], ["Se", "3a", 0, 0, 0.6287], ["Se", "3a", 0, 0, 0.9525], ["Se", "9b", 0.0223, 0.3542, 0.4614]], "relaxed_in": "r²SCAN+rVV10", "starting_structure": "a calculated one, made by putting other elements into a structure from the Materials Project or the Crystallography Open Database and relaxing it with the learned potential PET-OMat", "slab": {"atoms": 55, "thickness_A": 18.1, "surface_cell": {"a": 7.92, "b": 10.72, "gamma": 82.9}}}, "values": {"mean_surface_energy_J_per_m2": 0.54, "ionisation_energy_eV": [6.15, 5.88], "electron_affinity_eV": [4.65, 4.37], "ionisation_energy_hse06_eV": [6.44, 6.2], "electron_affinity_hse06_eV": [4.44, 4.19], "filled_surface_states_above_valence_top_eV": 0.34, "mean_tensile_surface_stress_averaged_over_directions_N_per_m": 0.2, "outer_atoms_move_out_from_slab_middle_A": [{"In": {"least": -0.77, "greatest": -0.4}, "Se": {"least": 0.18, "greatest": 0.43}}, {"Mg": -0.54, "Se": -0.04}]}, "ground_state": {"method": "r²SCAN+rVV10", "program": "dft", "energy_above_hull_meV_per_atom": 39, "magnetic_order": "none"}, "notes_on_the_results": {"notes": ["Relaxing forms new In–Se bonds of 2.66 Å in place of severed ones.", "It moves Se atoms by up to 1.5 Å, so the values are of a face that has rearranged, and may no longer end as it was cut.", "Another cut of this face gives 0.62 J/m², as the mean of its two sides."]}, "run_times": {"this_property": ["The learned potential PET-OMat, first guess at the structure, which DFT may not use (11 atoms): 13 s on 4 vCPUs (Intel Xeon).", "The learned potential PET-OMat, screening and relaxations of candidate slabs, 4 runs (at most 128 atoms): from 67 s (1 face) to 4.5 min (13 faces) on 16 vCPUs, summing to 8.0 min.", "r²SCAN+rVV10 single point, 32 runs: from 14 s (22 atoms, 24 k-points) to 11 min (110 atoms, 24 k-points, cell with vacuum) on 16 vCPUs (Intel Xeon), summing to 65 min.", "r²SCAN+rVV10 single point, 2 runs (11 atoms): 19 s (42 k-points) and 24 s (45 k-points) on 4 vCPUs (Intel Xeon).", "r²SCAN+rVV10 single point, 3 runs: from 36 s to 61 s (both of those: 33 atoms, 6 k-points, cell with vacuum) on 4 vCPUs, summing to 2.4 min.", "r²SCAN+rVV10 relaxation in a fixed cell (33 atoms, 6 k-points, cell with vacuum, 5 steps): 37 s on 16 vCPUs (AMD EPYC).", "r²SCAN+rVV10 relaxation in a fixed cell (33 atoms, 6 k-points, cell with vacuum, 7 steps): 5 s on one H100 GPU.", "r²SCAN+rVV10 relaxation in a fixed cell, 7 runs (cell with vacuum): from 73 s (55 atoms, 6 k-points, 6 steps) to 12 min (110 atoms, 6 k-points, 14 steps) on 16 vCPUs (Intel Xeon), summing to 28 min.", "r²SCAN+rVV10 single point with band energies, 3 runs (6 k-points, cell with vacuum): from 2.2 min (55 atoms, bands at 17 k-points) to 6.2 min (110 atoms, bands at 14 k-points) on 16 vCPUs (Intel Xeon), summing to 11 min.", "r²SCAN+rVV10 single point with band energies, 2 runs (11 atoms, bands at 1 k-point): 8 s (25 k-points) and 11 s (50 k-points) on 4 vCPUs (Intel Xeon).", "HSE06 single point, 5 runs: from 52 s (11 atoms, 50 k-points) to 14 min (66 atoms, 4 k-points, cell with vacuum) on 16 vCPUs (Intel Xeon), summing to 24 min.", "Together these used 37 vCPU-hours and 5 s of an H100.", "These runs were for 7 cuts of its faces together."]}}